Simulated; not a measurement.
{"formula": "Ga6Al5", "space_group": "C2/m", "property": "plasma frequency and Fermi velocity", "method": {"name": "r²SCAN", "program": "The DFT code and BoltzTraP2 26.3.1", "known_error": "In our tests on 28 metals, its plasma frequencies missed the measured ones by 13% in the median and were mostly too high, most of all in the magnets Fe and FeSn, at 1.7 and 2.6 times the measured."}, "notes": ["BoltzTraP2 interpolated the bands from 15182 irreducible k-points. The sums over the Fermi surface are at 300 K, without spin–orbit coupling. The plasma frequency is Drude's, unscreened. All electrons are taken to have one mean free path λ, which isn't calculated. Correlations that make electrons heavier are left out."], "structure": {"cell": {"a": 8.122, "b": 9.825, "c": 4.998, "beta": 104.73}, "sites": [["Ga", "4i", 0.2881, 0, 0.788], ["Ga", "8j", 0.2145, 0.359, 0.6925], ["Al", "2a", 0, 0, 0], ["Al", "4g", 0, 0.2905, 0], ["Al", "4h", 0, 0.1486, 0.5]], "relaxed_in": "r²SCAN", "starting_structure": "a calculated one from the Alexandria database"}, "values": {"plasma_frequency_eV": 8.1, "rms_fermi_velocity_1e5_m_per_s": 11.2, "resistivity_times_mean_free_path_1e-16_ohm_m2": 8.89, "lowest_plasma_frequency_eV": 6.78, "highest_plasma_frequency_eV": 8.94, "resistivity_times_mean_free_path_along_best_axis_1e-16_ohm_m2": 7.54, "resistivity_times_mean_free_path_along_worst_axis_1e-16_ohm_m2": 11.8}, "ground_state": {"method": "r²SCAN", "program": "dft", "energy_above_hull_meV_per_atom": 100, "magnetic_order": "none"}, "notes_on_the_results": {"notes": ["The plasma frequency is 8.94 eV at 3° from the normal to the ab plane, 8.41 along b and 6.78 at 3° from a, with a root mean square of 8.10. On their own k-mesh, these sums have 0.35 states per eV and atom at the Fermi level.", "The resistivity times λ is 7.54 × 10⁻¹⁶ Ω m² at 5° from the normal to the ab plane, 8.32 along b and 11.8 at 5° from a, with a harmonic mean of 8.89."]}, "run_times": {"this_property": ["r²SCAN single point with band energies, 21 runs (11 atoms, 256 k-points): from 8 s (bands at 320 k-points) to 42 s (bands at 2,169 k-points) on 16 vCPUs (AMD EPYC), summing to 8.8 min.", "BoltzTraP2, band interpolation and Boltzmann transport, 4 runs (11 atoms, 8 bands): from 12 s (124 irreducible k-points) to 53 s (2,314 irreducible k-points) on 4 vCPUs (AMD EPYC), summing to 98 s.", "BoltzTraP2, band interpolation and Boltzmann transport, 2 runs (11 atoms, 8 bands): 2.9 min (6,852 irreducible k-points) and 14 min (15,182 irreducible k-points) on 32 vCPUs.", "Together these used 11 vCPU-hours."]}}